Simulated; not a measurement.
{"material": "Be(0001) on VB(111) (CrB structure)", "family": "metal films on borides", "design": {"metal": "Be(0001)", "substrate": "VB(111)"}, "interface": "Be(0001) on VB(111) (CrB structure)", "metal_structure": "hcp", "model": "A clean film on a clean face, at 0 K. It is strained to a common cell with at least six of its atoms to a layer, and never to a smaller one or a multiple of that, even where the two lattices match, so it usually meets the face at many different sites. The work of adhesion is the work to part them, or twice the metal's surface energy if that is less. The contact angle follows from it by the Young–Dupré equation.", "method": "r²SCAN+rVV10 with PAW at 450 eV, in the DFT code. The learned potential PET-MAD searched for the face's reconstruction and the film's placing, and DFT relaxed the lowest that it found, with the ceramic's lower half held and the film's outer layers rigid. There is no dipole correction. Each material's crystal and surface energy, and an insulator's band edges, were calculated once beforehand, and aren't among this design's timed runs.", "check_against_measurements": {"summary": "The work of adhesion was compared with published wetting, mostly read at second hand (Samsonov 1973, Passerone 2006 and 2007, and others). Nearly all is of liquid drops, whose works were divided by 0.78, the median ratio of the liquids' measured tensions to the calculated surface energies. On 18 pairs, changes were 1.21 J/m² off, against 1.36 for predicting none. All 18 were calculated to wet fully, though 13 were measured at over 90°, perhaps on oxidised faces. Each value is then twice the metal's surface energy, whatever the substrate. With one disputed pair, Cu on TiB₂, the method is no better than predicting no change. The height is unchecked. Those pairs are all on TiB₂, ZrB₂ and HfB₂, so the other borides are unchecked, as are films of Sb, Bi and compounds.", "properties": {"work of adhesion": {"bar": "missed, with an error in a change of 1.21 J/m² where at most 0.45 was allowed, and 55% of signs right where 80% were needed", "least_change_taken_as_resolved": "1.3 J/m²"}}}, "work_of_adhesion_J_per_m2": 3.99, "work_to_part_J_per_m2": 4.63, "work_to_part_before_sides_relax_J_per_m2": 5.93, "work_to_part_by_PET_MAD_J_per_m2": 3.85, "given_back_as_sides_relax_J_per_m2": {"film": 0.93, "ceramic": 0.38}, "contact_angle_degrees": 0, "metal_surface_energy_J_per_m2": 1.99, "ceramic_surface_energy_mean_of_both_faces_J_per_m2": 3.82, "first_layer_above_highest_ceramic_atom_angstrom": 1.42, "first_layer_to_nearest_ceramic_atom": {"Be–B": {"least_angstrom": 1.89, "mean_angstrom": 2.08, "film_atoms": 8, "film_atoms_near_the_least": 7, "near_means_within_angstrom": 0.35}, "Be–V": {"least_angstrom": 2.27, "mean_angstrom": 2.41, "film_atoms": 8, "film_atoms_near_the_least": 8, "near_means_within_angstrom": 0.35}}, "in_the_top_angstrom_of_a_cell_of_the_bare_face": "2 B and 2 V", "area_angstrom2": 35.0, "film_principal_strains": [0.045, -0.0546], "angle_as_laid_between_film_shortest_in_plane_bond_and_face_shortest_repeat_degrees": 12.9, "k_mesh": [6, 3, 1], "crystals": ["VB is indexed in Cmcm, with a = 3.025 Å, b = 7.993 Å, c = 2.954 Å, as DFT relaxed it. It started from the Crystallography Open Database's entry 2107291, which PET-MAD relaxed first."], "structure_relaxed_by_PET_MAD": {"cell_angstrom": [[-4.273, 0.0, 0.0], [2.132, -8.181, 0.0], [0.0, 0.0, 26.965]], "elements": ["B", "B", "V", "V", "V", "V", "B", "B", "B", "B", "V", "V", "V", "V", "B", "B", "B", "B", "V", "V", "V", "V", "B", "B", "B", "B", "V", "V", "V", "V", "B", "B", "B", "B", "V", "V", "V", "V", "B", "B", "Be", "Be", "Be", "Be", "Be", "Be", "Be", "Be", "Be", "Be", "Be", "Be", "Be", "Be", "Be", "Be", "Be", "Be", "Be", "Be", "Be", "Be", "Be", "Be", "Be", "Be", "Be", "Be", "Be", "Be", "Be", "Be"], "positions_angstrom": [[0.031, -0.472, 5.5], [-1.04, -4.562, 5.5], [-1.094, -2.404, 5.672], [-2.165, -6.495, 5.672], [-3.163, -4.029, 6.098], [0.04, -8.119, 6.098], [-3.275, -1.814, 6.079], [-0.072, -5.905, 6.079], [0.078, -2.63, 7.49], [-0.992, -6.721, 7.49], [-0.032, -0.424, 7.68], [-1.103, -4.514, 7.68], [-2.1, -2.068, 8.067], [1.102, -6.159, 8.067], [1.004, -3.944, 8.267], [-0.067, -8.035, 8.267], [-3.137, -0.676, 9.541], [0.066, -4.767, 9.541], [-0.034, -2.555, 9.714], [-1.104, -6.646, 9.714], [-1.03, -0.107, 10.131], [-2.098, -4.198, 10.134], [-2.196, -1.992, 10.306], [1.007, -6.082, 10.304], [-3.137, -2.808, 11.605], [0.058, -6.894, 11.6], [-3.24, -0.602, 11.757], [-0.024, -4.693, 11.77], [-1.03, -2.247, 12.197], [-2.107, -6.34, 12.195], [-1.141, -0.026, 12.334], [-2.192, -4.121, 12.343], [-2.057, -0.87, 13.574], [1.18, -4.971, 13.603], [-3.189, -2.744, 13.901], [-0.038, -6.827, 13.906], [0.021, -0.28, 14.123], [-1.001, -4.37, 14.133], [-1.038, -2.185, 14.508], [-2.133, -6.301, 14.51], [-1.24, -7.485, 16.119], [-3.346, -7.244, 16.001], [-2.265, -9.471, 16.15], [-2.057, -11.547, 16.103], [-0.94, -13.125, 15.504], [-4.378, -9.078, 15.433], [-4.112, -11.301, 16.013], [-2.988, -13.612, 16.127], [-2.574, -6.464, 17.85], [-4.756, -6.546, 17.893], [-3.828, -8.564, 17.744], [-2.854, -10.585, 17.87], [-1.649, -12.729, 17.843], [-1.686, -8.521, 17.989], [-0.747, -10.567, 17.822], [-3.796, -12.579, 17.875], [-1.666, -7.26, 19.68], [-3.802, -7.26, 19.68], [-2.735, -9.306, 19.68], [-1.668, -11.351, 19.68], [-0.601, -13.396, 19.68], [-4.872, -9.306, 19.68], [-3.805, -11.351, 19.68], [-2.737, -13.396, 19.68], [-2.734, -6.578, 21.465], [-4.87, -6.578, 21.465], [-3.803, -8.624, 21.465], [-2.736, -10.669, 21.465], [-1.669, -12.714, 21.465], [-1.666, -8.624, 21.465], [-0.599, -10.669, 21.465], [-3.805, -12.714, 21.465]]}, "structure_relaxed_by_DFT": {"cell_angstrom": [[-4.273, 0.0, 0.0], [2.132, -8.181, 0.0], [0.0, 0.0, 26.965]], "elements": ["B", "B", "V", "V", "V", "V", "B", "B", "B", "B", "V", "V", "V", "V", "B", "B", "B", "B", "V", "V", "V", "V", "B", "B", "B", "B", "V", "V", "V", "V", "B", "B", "B", "B", "V", "V", "V", "V", "B", "B", "Be", "Be", "Be", "Be", "Be", "Be", "Be", "Be", "Be", "Be", "Be", "Be", "Be", "Be", "Be", "Be", "Be", "Be", "Be", "Be", "Be", "Be", "Be", "Be", "Be", "Be", "Be", "Be", "Be", "Be", "Be", "Be"], "positions_angstrom": [[0.031, -0.472, 5.5], [-1.04, -4.562, 5.5], [-1.094, -2.404, 5.672], [-2.165, -6.495, 5.672], [-3.163, -4.029, 6.098], [0.04, -8.119, 6.098], [-3.275, -1.814, 6.079], [-0.072, -5.905, 6.079], [0.078, -2.63, 7.49], [-0.992, -6.721, 7.49], [-0.032, -0.424, 7.68], [-1.103, -4.514, 7.68], [-2.1, -2.068, 8.067], [1.102, -6.159, 8.067], [1.004, -3.944, 8.267], [-0.067, -8.035, 8.267], [-3.137, -0.676, 9.541], [0.066, -4.767, 9.541], [-0.034, -2.555, 9.714], [-1.104, -6.646, 9.714], [-1.029, -0.106, 10.123], [-2.099, -4.195, 10.127], [-2.199, -1.989, 10.303], [1.003, -6.079, 10.3], [-3.136, -2.808, 11.598], [0.059, -6.893, 11.59], [-3.242, -0.603, 11.757], [-0.031, -4.692, 11.762], [-1.028, -2.241, 12.175], [-2.106, -6.33, 12.172], [-1.142, -0.02, 12.313], [-2.198, -4.118, 12.322], [-2.043, -0.869, 13.56], [1.182, -4.972, 13.583], [-3.174, -2.746, 13.881], [-0.023, -6.833, 13.876], [0.062, -0.278, 14.076], [-0.997, -4.368, 14.095], [-1.021, -2.181, 14.484], [-2.112, -6.293, 14.49], [-1.204, -7.472, 16.074], [-3.324, -7.219, 15.974], [-2.235, -9.459, 16.12], [-2.062, -11.536, 16.075], [-0.95, -13.128, 15.5], [-4.355, -9.084, 15.445], [-4.118, -11.296, 15.977], [-3.018, -13.589, 16.104], [-2.524, -6.41, 17.806], [-4.701, -6.517, 17.858], [-3.809, -8.528, 17.73], [-2.853, -10.554, 17.844], [-1.61, -12.681, 17.824], [-1.67, -8.484, 17.962], [-0.742, -10.531, 17.786], [-3.758, -12.536, 17.868], [-1.637, -7.225, 19.669], [-3.774, -7.225, 19.669], [-2.707, -9.27, 19.669], [-1.64, -11.316, 19.669], [-0.573, -13.361, 19.669], [-4.844, -9.27, 19.669], [-3.776, -11.316, 19.669], [-2.709, -13.361, 19.669], [-2.705, -6.543, 21.454], [-4.842, -6.543, 21.454], [-3.775, -8.589, 21.454], [-2.708, -10.634, 21.454], [-1.64, -12.679, 21.454], [-1.638, -8.589, 21.454], [-0.571, -10.634, 21.454], [-3.777, -12.679, 21.454]]}, "work_of_adhesion_is_capped": "The calculated work to part is larger than the metal's own work of cohesion, so the work of adhesion is the latter. The work to part is the interface's, and a margin of under about 0.1 J/m² doesn't settle which would break first.", "run_times": ["search of a film's placings with PET-MAD (72 atoms): 82 s on 16 vCPUs (AMD EPYC).", "r²SCAN+rVV10 relaxation of a slab, 5 runs (32 to 72 atoms): 34 to 388 s each on 16 vCPUs (Intel Xeon)."]}